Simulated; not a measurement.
{"series": "Ta(CH3)2Cl2* → Ta(CH3)Cl2* + CH3*, on the clean faces of conductors", "what_changes": "the face", "about": "These values are gathered from the members' own records, and the series may have further members that aren't given here. A pair of members is compared in the methods that have both. The methods disagree on it if two put it in opposite orders, each by more than any stated margin, and it's otherwise too close to tell if one is within that margin. Signs are counted likewise. A percentage is null where the mean size is within the margin. Agreement between methods doesn't show that they're right.", "quantities": [{"quantity": "the reaction's energy, in eV", "methods_and_checks": ["Plane-wave PAW DFT. rev-vdW-DF2 made the structures and vibrations, from starts that learned potentials proposed, and r²SCAN+rVV10, optB88-vdW and RPBE are single points on those structures. optB88-vdW is close kin to rev-vdW-DF2, so their agreement shows little, and RPBE has no dispersion, so it binds large fragments too weakly. A star marks what is adsorbed. Each fragment is alone in its cell on a clean face, where a film that grows is crowded and rough. Energies are electronic, with no zero-point energy unless they say so. Against 9 binding energies of H, O and small molecules on Ru, Rh and Ir, derived from measurements, the mean absolute error was 0.33 eV (29% of the mean size) in rev-vdW-DF2, 0.49 (43%) in r²SCAN+rVV10, 0.33 (29%) in optB88-vdW and 0.29 (25%) in RPBE. In rev-vdW-DF2, all of them were too strong. RPBE's error is mostly that of NH₃ and two alkanes, which it binds too weakly or not at all. In rev-vdW-DF2, 7 differences between them of over 0.2 eV (0.61 on average) were 25% off, and 100% had the right sign. So rev-vdW-DF2 missed our pass mark (0.2 eV and 25%, with differences under 50% off and 85% right in sign). Trends between faces are barely tested. No measured case had a halogen, a precursor or a large ligand, or was on Mo or a compound. In all 26 whole reactions that were checked against tabulated enthalpies (of metal halides, carbonyls and RuO₄), all four methods put the way from the gaseous precursor to the film too far uphill, by a mean 1.6 to 1.9 eV a molecule (47% to 57% of the mean size). Their spread doesn't show this error, and how it's shared among the steps is unknown."], "members": [{"member": "Al₃Ta(110)", "rev-vdW-DF2": 0.15, "r²SCAN+rVV10": 0.24, "optB88-vdW": 0.1, "RPBE": -0.06}, {"member": "TaSi₂(10-12)", "note": "Ta(CH3)2Cl2* moves an atom of the slab by 0.94 Å, so it doesn't simply lie on the face as that was cut. Ta(CH3)Cl2* moves distant atoms of the slab by up to 0.91 Å, so its energy may include a change of the face itself.", "rev-vdW-DF2": -1.27, "r²SCAN+rVV10": -1.44, "optB88-vdW": -1.23, "RPBE": -1.3}, {"member": "ε-TaN(10-11)", "rev-vdW-DF2": -0.59, "r²SCAN+rVV10": -0.65, "optB88-vdW": -0.69, "RPBE": -0.92}], "agreement": {"margin": 0.05, "all methods but RPBE": {"on_each_member's_sign": {"agree": 3, "disagree": 0}, "on_each_pair's_order": {"agree": 3, "disagree": 0}}, "all methods": {"on_each_member's_sign": {"agree": 2, "disagree": 1}, "on_each_pair's_order": {"agree": 3, "disagree": 0}}, "r²SCAN+rVV10 against rev-vdW-DF2": {"on_each_member's_sign": {"agree": 3, "disagree": 0}, "on_each_pair's_order": {"agree": 3, "disagree": 0}, "mean_difference": -0.0467, "mean_absolute_difference_as_percent_of_the_mean_size": 15.9, "mean_absolute_difference_in_changes_between_members_as_percent_of_their_mean_size": 18.3}, "optB88-vdW against rev-vdW-DF2": {"on_each_member's_sign": {"agree": 3, "disagree": 0}, "on_each_pair's_order": {"agree": 3, "disagree": 0}, "mean_difference": -0.0367, "mean_absolute_difference_as_percent_of_the_mean_size": 9.5, "mean_absolute_difference_in_changes_between_members_as_percent_of_their_mean_size": 9.9}, "RPBE against rev-vdW-DF2": {"on_each_member's_sign": {"agree": 2, "disagree": 1}, "on_each_pair's_order": {"agree": 3, "disagree": 0}, "mean_difference": -0.19, "mean_absolute_difference_as_percent_of_the_mean_size": 28.4, "mean_absolute_difference_in_changes_between_members_as_percent_of_their_mean_size": 21.1}}}, {"quantity": "the barrier, as the rise from the reactants to the highest of them, the top and the products, in eV", "methods_and_checks": ["Plane-wave PAW DFT. rev-vdW-DF2 made the structures and vibrations, from starts that learned potentials proposed, and r²SCAN+rVV10, optB88-vdW and RPBE are single points on those structures. optB88-vdW is close kin to rev-vdW-DF2, so their agreement shows little, and RPBE has no dispersion, so it binds large fragments too weakly. A star marks what is adsorbed. Each fragment is alone in its cell on a clean face, where a film that grows is crowded and rough. Energies are electronic, with no zero-point energy unless they say so. Against 15 barriers of small molecules on Ru, Rh, Ir and NiAl, derived from measurements (three are those of functionals that match molecular beams, one of them RPBE), the mean absolute error was 0.41 eV (46% of the mean size) in rev-vdW-DF2, 0.50 (55%) in r²SCAN+rVV10, 0.35 (39%) in optB88-vdW and 0.16 (18%) in RPBE. On average rev-vdW-DF2 put the 7 from the gas 0.56 eV (77%) too low, the 5 splittings on the surface 0.29 eV (31%) too low and the 3 recombinations 0.28 eV (22%) too high. In rev-vdW-DF2, 29 differences between them of over 0.2 eV (0.87 on average) were 58% off, and 86% had the right sign. So rev-vdW-DF2 missed our pass mark (0.2 eV and 25%, with differences under 50% off and 85% right in sign). RPBE met it. Trends between faces are barely tested. No measured case had a halogen, a precursor or a large ligand, or was on Mo or a silicide. In all 26 whole reactions that were checked against tabulated enthalpies (of metal halides, carbonyls and RuO₄), all four methods put the way from the gaseous precursor to the film too far uphill, by a mean 1.6 to 1.9 eV a molecule (47% to 57% of the mean size). Their spread doesn't show this error, and how it's shared among the steps is unknown."], "members": [{"member": "Al₃Ta(110)", "rev-vdW-DF2": 0.58, "r²SCAN+rVV10": 0.66, "optB88-vdW": 0.53, "RPBE": 0.5}, {"member": "TaSi₂(10-12)", "note": "The saddle's mode hardly changes the reacting Ta–C distance, so it's mainly another motion, such as a turn, a slide or an approach to the slab. Ta(CH3)2Cl2* moves an atom of the slab by 0.94 Å, so it doesn't simply lie on the face as that was cut. Ta(CH3)Cl2* moves distant atoms of the slab by up to 0.91 Å, so its energy may include a change of the face itself. On a rigid slab the saddle has no imaginary mode, so its lowest one is left out of the rates.", "rev-vdW-DF2": 0.26, "r²SCAN+rVV10": 0.36, "optB88-vdW": 0.22, "RPBE": 0.35}, {"member": "ε-TaN(10-11)", "rev-vdW-DF2": 0.33, "r²SCAN+rVV10": 0.33, "optB88-vdW": 0.25, "RPBE": 0.17}], "agreement": {"margin": 0.05, "all methods but RPBE": {"on_each_member's_sign": {"agree": 3, "disagree": 0}, "on_each_pair's_order": {"agree": 2, "disagree": 0, "too_close_to_tell": 1}}, "all methods": {"on_each_member's_sign": {"agree": 3, "disagree": 0}, "on_each_pair's_order": {"agree": 2, "disagree": 1}}, "r²SCAN+rVV10 against rev-vdW-DF2": {"on_each_member's_sign": {"agree": 3, "disagree": 0}, "on_each_pair's_order": {"agree": 2, "disagree": 0, "too_close_to_tell": 1}, "mean_difference": 0.06, "mean_absolute_difference_as_percent_of_the_mean_size": 15.4, "mean_absolute_difference_in_changes_between_members_as_percent_of_their_mean_size": 31.2}, "optB88-vdW against rev-vdW-DF2": {"on_each_member's_sign": {"agree": 3, "disagree": 0}, "on_each_pair's_order": {"agree": 2, "disagree": 0, "too_close_to_tell": 1}, "mean_difference": -0.0567, "mean_absolute_difference_as_percent_of_the_mean_size": 14.5, "mean_absolute_difference_in_changes_between_members_as_percent_of_their_mean_size": 12.5}, "RPBE against rev-vdW-DF2": {"on_each_member's_sign": {"agree": 3, "disagree": 0}, "on_each_pair's_order": {"agree": 2, "disagree": 1}, "mean_difference": -0.05, "mean_absolute_difference_as_percent_of_the_mean_size": 28.2, "mean_absolute_difference_in_changes_between_members_as_percent_of_their_mean_size": 78.1}}}]}